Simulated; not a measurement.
{"formula": "MnPO4·H2O", "space_group": "C2/c", "property": "surface energy and band edges", "of": {"face": "(0 1 0)", "termination": "2 O, with 2 H at 0.48 Å and P at 0.88 Å beneath it as cut"}, "method": {"name": "r²SCAN+U (U = 1.7 eV on Mn) on a slab, with HSE06 for the band edges that are marked so", "program": "dft", "known_error": "Magnets with a gap are untested, and on ten faces of other crystals ionisation energies were on average 0.8 eV too low in r²SCAN and 0.4 eV off in HSE06, and up to 1.7 and 1.1 too low. No slab in those tests had a U."}, "notes": ["The slab was started in the crystal's magnetic order, and no other was tried at the face.", "The band edges are the crystal's own, and leave out the face's states in the gap.", "The moments are sizes, for each element's outermost atoms, however deep those lie. Each is within a sphere whose radius is about 0.4 of its atom's shortest bond, so a change in that bond at the face changes the value by that alone.", "The cut isn't flat, but goes round some atoms.", "The cut breaks 8.5 Mn–O (1.92 Å) bonds per nm², for the two new faces together.", "The slab is bare and stoichiometric. A learned potential (PET-OMat) chose its cut and starting positions, from which r²SCAN+U relaxed it, with its middle held. A reconstruction may have been missed.", "The remaining notes are on the crystal's structure and ground state.", "In our tests on oxides, the gap in r²SCAN with a U missed measured ones by 0.5 eV on average, and was about as often too wide as too narrow.", "r²SCAN+U can choose the wrong magnetic order, or give one to a crystal that really has none."], "caution": "Some of these results are doubtful; see the notes after them.", "values": {"surface_energy_J_per_m2": 0.87, "ionisation_energy_eV": 8.06, "electron_affinity_eV": 5.87, "ionisation_energy_hse06_eV": 9.12, "electron_affinity_hse06_eV": 5.29, "gap_at_face_eV": 1.4, "empty_surface_states_below_conduction_bottom_eV": 0.79, "tensile_surface_stress_averaged_over_directions_N_per_m": 1.5, "outer_atoms_move_out_from_slab_middle_A": {"O": {"least": -0.04, "greatest": 0.11}}, "moment_within_spheres_of_topmost_atoms_μB": {"Mn": 3.29}, "their_moment_within_spheres_in_the_crystal_μB": {"Mn": 3.34}}, "structure": {"cell": {"a": 6.864, "b": 7.574, "c": 7.396, "beta": 112.02}, "sites": [["Mn", "4c", 0.25, 0.25, 0], ["H", "8f", 0.088, 0.0238, 0.7033], ["P", "4e", 0, 0.4226, 0.25], ["O", "4e", 0, 0.8999, 0.25], ["O", "8f", 0.0368, 0.306, 0.0969], ["O", "8f", 0.1971, 0.461, 0.8452]], "relaxed_in": "r²SCAN+U (U = 1.7 eV on Mn)", "starting_structure": "a measured one from the Crystallography Open Database", "slab": {"atoms": 108, "thickness_A": 22.7, "surface_cell": {"a": 6.86, "b": 7.4, "gamma": 112.0}}}, "ground_state": {"method": "r²SCAN+U", "program": "dft", "energy_above_hull_meV_per_atom": 0, "magnetic_order": "antiferromagnetic"}, "notes_on_the_results": {"notes": ["Relaxing forms new H–O bonds of 0.97 Å.", "It moves H atoms by up to 1.2 Å, so the values are of a face that has rearranged, and may no longer end as it was cut.", "In HSE06 the crystal and the slab may have their open shells in different states, so its band edges are less sure.", "In the slab's middle, the orbitals that have a U started from the crystal's own filling. Near its faces they went on from a thinner slab's, which had started from that too. The free atoms were slightly shaken. Some or all of the outer Mn ions ended in another filling than the crystal's. The outer ions' other fillings weren't searched, and one may lie lower."]}, "run_times": {"this_property": ["The learned potential PET-OMat, first guess at the structure, which DFT may not use (36 atoms): 16 s on 4 vCPUs (AMD EPYC).", "The learned potential PET-OMat, screening and relaxations of candidate slabs, 6 runs: from 17 s (at most 96 atoms) to 17 min (at most 200 atoms, 9 faces) on 16 vCPUs, summing to 40 min.", "r²SCAN+U relaxation in a fixed cell, 9 runs (spin-polarised): from 33 s (36 atoms, 28 k-points, 6 steps) to 4.1 min (180 atoms, 4 k-points, cell with vacuum, 8 steps) on 16 vCPUs (AMD EPYC), summing to 20 min.", "r²SCAN+U single point, 12 runs (spin-polarised): from 11 s (36 atoms, 36 k-points) to 2.2 min (180 atoms, 4 k-points, cell with vacuum) on 16 vCPUs, summing to 11 min.", "r²SCAN+U single point with band energies, 4 runs (spin-polarised): from 10 s (36 atoms, 3×3×3 k-mesh, bands at 1 k-point) to 5.3 min (180 atoms, 4 k-points, bands at 14 k-points, cell with vacuum) on 16 vCPUs (AMD EPYC), summing to 11 min.", "HSE06 single point with band energies (36 atoms, 3×3×3 k-mesh, bands at 2 k-points, spin-polarised): 44 s on 16 vCPUs (AMD EPYC).", "HSE06 single point (108 atoms, 4 k-points, spin-polarised, cell with vacuum): 2.1 h on 32 vCPUs (AMD EPYC).", "HSE06 single point, 2 runs (72 atoms, 4 k-points, spin-polarised, cell with vacuum): 44 to 47 min each on 16 vCPUs (AMD EPYC).", "Together these used 115 vCPU-hours.", "These runs were for 3 cuts of its faces together."]}}